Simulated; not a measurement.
{"formula": "AgIn2AsS2", "space_group": "I-4m2", "property": "point defect", "of": {"defect": "In on Ag's site"}, "method": {"name": "HSE06 supercell at one k-point, with the atoms held where r²SCAN+rVV10 left them after a search in PBEsol, and corrected for its size", "program": "VASP 6.6.1, with our DFT code for the band gap and the permittivities, and pydefect 0.10.1 for the correction"}, "notes": ["A shallow level's depth isn't the hybrid's own, since the model takes its mass and permittivity from the study in r²SCAN.", "The remaining notes are on the crystal's structure and ground state.", "r²SCAN+rVV10 puts Cu's and Ag's filled d levels too high, so such a compound's gap is typically 0.6 to 1.1 eV too narrow, and can close."], "caution": "Some of these results are doubtful; see the notes after them.", "structure": {"cell": {"a": 4.153, "c": 17.762}, "sites": [["Ag", "2a", 0, 0, 0], ["In", "4e", 0, 0, 0.3378], ["As", "2c", 0, 0.5, 0.25], ["S", "4f", 0, 0.5, 0.5826]], "relaxed_in": "r²SCAN+rVV10", "starting_structure": "a calculated one, made by putting other elements into a structure from the Materials Project or the Crystallography Open Database and relaxing it with the learned potential PET-OMat"}, "values": {"host_band_gap_eV": 0.8, "stable_charges": [2, 1, 0], "further_charges_may_be_stable": true, "transition_levels": [{"charges": "+2/+1", "above_valence_band_eV": 0.76, "below_conduction_band_eV": 0.04, "kind": "shallow donor"}, {"charges": "+1/0", "above_valence_band_eV": 0.8, "below_conduction_band_eV": 0.0, "kind": "shallow donor"}]}, "ground_state": {"method": "r²SCAN+rVV10", "program": "our DFT code", "energy_above_hull_meV_per_atom": 54, "magnetic_order": "none"}, "notes_on_the_results": {"notes": ["Charges from +2 to 0 were calculated, in a supercell of 54 atoms whose images lie 12.5 Å apart. There, at one mean-value k-point, away from Γ, VASP relaxed ten defect structures with PBEsol, and then, with r²SCAN+rVV10, the best at each charge that the defect held. A relaxation stops, often at its first step in the second functional, once it is predicted to gain under 4 meV more in the first or 8 meV in the second, and that gain is counted. One that runs out of steps may have up to 50 meV left. The size correction (after Kumagai and Oba) uses a static permittivity of 9.9 to 12.2 by axis, from our DFT code's perturbation theory with r²SCAN. That functional gives this crystal a direct gap of only 0.28 eV, so the permittivity is a rough one, from a coarse k-mesh that avoids the points of high symmetry.", "VASP then ran HSE06 on two of the defect's structures and on the perfect cell, with the atoms held. Those are the states that were stable in r²SCAN or might become so, and the hybrid hasn't tested any other charge. The valence-band top is the perfect cell's highest level, moved by r²SCAN's step from its k-point to the true top, and the gap of 0.8 eV is HSE06's by our DFT code.", "As the Fermi level rises through the gap, the defect's charge goes from +2 to +1, then 0. (+2/+1) is shallow: no deeper state of its electron was found, and a hydrogen-like model with a calculated band mass of 0.093 free-electron masses binds it by roughly 0.039 eV. (+1/0) is shallow: no deeper state of its electron was found, and a hydrogen-like model with a calculated band mass of 0.093 free-electron masses binds it by under 0.01 eV. No negative state was found to be stable in the gap.", "Counting from the valence-band top, the study from r²SCAN+rVV10's energies, in the same gap, has (+2/+1) shallow, about 0.039 eV from the conduction-band bottom by a hydrogen-like model; (+1/0) shallow, under 0.01 eV from the conduction-band bottom by a hydrogen-like model.", "At a charge of +2, it has 4 S at 2.48 Å, where Ag had 4 S at 2.54 Å.", "No run was made at a negative charge, since the search stops where PBEsol shows no level of the defect's own for more electrons, so such a state isn't ruled out.", "With so narrow a gap in r²SCAN the bands are far from parabolic, so the band mass is rough, and so is a shallow level's depth. Only the nearest neighbours are listed, so longer bonds may be left out."], "on_the_method": {"known_error": "This sort of defect wasn't checked systematically, but donors' levels deeper than 0.1 eV were 0.3 eV from measured ones on average, and anion vacancies' 0.5 eV."}}, "run_times": {"this_property": ["Our DFT code, r²SCAN single point, 2 runs (6 atoms): 6 s (64 k-points) and 10 s (243 k-points) on 4 vCPUs (Intel Xeon).", "Our DFT code, r²SCAN single point with band energies, 3 runs (6 atoms, 144 k-points): from 9 s (bands at 3 k-points) to 32 s (bands at 87 k-points) on 4 vCPUs, summing to 57 s.", "Our DFT code, HSE06 single point, 2 runs (6 atoms, 147 k-points): 35 to 60 s each on 16 vCPUs (AMD EPYC).", "Our DFT code, HSE06 single point with band energies (6 atoms, 147 k-points, bands at 3 k-points): 84 s on 16 vCPUs (AMD EPYC).", "Our DFT code, r²SCAN single point with band energies (6 atoms, 147 k-points, bands at 4 k-points): 7 s on 4 vCPUs (AMD EPYC).", "Our DFT code, r²SCAN DFPT permittivity and Born charges with their ground state (6 atoms, 64 k-points): 3.4 min on 4 vCPUs (AMD EPYC).", "Our DFT code, r²SCAN DFPT Γ-point phonons with their ground state (6 atoms, 64 k-points): 12 min on 4 vCPUs (AMD EPYC).", "pydefect, finite-size charge corrections, 11 runs: 2 to 3 s each on 4 vCPUs (AMD EPYC), summing to 26 s.", "Its runs, timed or not, include those on the perfect crystal, and the semilocal search for the defect's structures."]}}